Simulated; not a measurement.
{"formula": "ThPuBr6", "space_group": "R-3", "property": "Bader charges", "method": {"name": "r²SCAN+U (U = 1 eV on Pu), with Bader's analysis of the density", "program": "our DFT code", "known_error": "In our tests on over 100 crystals, our DFT code's and VASP's mean charges of an element differed by 0.01 e in the median, and by about 0.3 e at most, in perchlorates, where our DFT code's match a calculation with all the electrons."}, "notes": ["A Bader charge is not an oxidation state: in a salt it's usually smaller, and in an alloy it also counts how the atoms share the space.", "Our own script averages the atoms' charges, and gives any maximum of the density on a bond between two like atoms of a non-metal or metalloid to those atoms.", "The values leave out spin–orbit coupling.", "The remaining notes are on the crystal's structure and ground state.", "The ground state's two gaps alone don't show whether spin–orbit coupling has inverted the bands.", "With spin–orbit coupling a gap in r²SCAN+U is usually too narrow, unless the bands are inverted, so it needn't be nearer the real one than the gap without.", "r²SCAN+U can choose the wrong magnetic order, or give one to a crystal that really has none."], "caution": "The crystal's structure or ground state is in some doubt; see the notes after the results.", "values": {"mean_charges_e": {"Th": 2.45, "Pu": 1.6, "Br": -0.67}, "mean_basin_volumes_Å3": {"Th": 21.7, "Pu": 25.2, "Br": 41.4}}, "structure": {"cell": {"a": 7.179, "c": 20.151}, "sites": [["Th", "3a", 0, 0, 0], ["Pu", "3b", 0, 0, 0.5], ["Br", "18f", -0.0126, 0.3194, 0.0814]], "relaxed_in": "r²SCAN+U (U = 1 eV on Pu)", "starting_structure": "a calculated one from the Alexandria database"}, "ground_state": {"method": "r²SCAN+U", "program": "our DFT code", "energy_above_hull_meV_per_atom": 30, "magnetic_order": "ferromagnetic"}, "notes_on_the_results": {"notes": ["The remaining notes are on the crystal's structure and ground state.", "The ground state's moments on plutonium are the spins alone, without the orbital moments that spin–orbit coupling brings. The real moments on plutonium, and their order, may be quite different, or they may vanish.", "The spins lie 7.2 Å or more apart and hardly couple, so they would be paramagnetic at all but the lowest temperatures."]}, "run_times": {"this_property": ["Our DFT code, r²SCAN+U single point with Bader charges (8 atoms, 200 k-points, spin-polarised): 17 s on 16 vCPUs (Intel Xeon)."]}}